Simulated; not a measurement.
{"formula": "BaLa3Mn4O10", "space_group": "Cc", "property": "band gap", "method": {"name": "HSE06, without phonons or spin–orbit coupling", "program": "dft", "known_error": "In our tests on 44 magnetic insulators of 3d metals, HSE06 missed the measured gap, mostly an edge of absorption, by 0.7 eV on average, and was usually too wide."}, "notes": ["Whether the gap is direct is judged in the zone of the magnetic cell, which is twice as large as the crystal's primitive cell and folds its bands.", "The remaining notes are on the crystal's structure and ground state.", "r²SCAN+U can choose the wrong magnetic order, or give one to a crystal that really has none."], "caution": "The crystal's structure or ground state is in some doubt; see the notes after the results.", "values": {"band_gap_eV": 1.58, "gap_type": "indirect", "least_direct_gap_eV": 1.72, "sizes_of_the_largest_moments_within_atomic_spheres_μB": {"Mn": 4.05}}, "structure": {"cell": {"a": 17.294, "b": 5.605, "c": 11.404, "beta": 109.13}, "sites": [["Ba", "4a", -0.001, 0.0062, 0], ["La", "4a", 0.0027, 0.4819, 0.7629], ["La", "4a", 0.2249, 0.4899, 0.3583], ["La", "4a", 0.2279, 0.0195, 0.1266], ["Mn", "4a", 0.1157, 0.0027, 0.3127], ["Mn", "4a", 0.1178, 0.4947, 0.5636], ["Mn", "4a", 0.3638, 0.0345, 0.9594], ["Mn", "4a", 0.3657, 0.469, 0.6613], ["O", "4a", 0.1013, 0.2757, 0.1825], ["O", "4a", 0.1196, 0.2526, 0.6851], ["O", "4a", 0.133, 0.2549, 0.4508], ["O", "4a", 0.1327, 0.2608, 0.9492], ["O", "4a", 0.251, 0.0421, 0.3438], ["O", "4a", 0.2557, 0.4538, 0.1699], ["O", "4a", 0.3511, 0.3907, 0.9887], ["O", "4a", 0.3663, 0.0975, 0.6343], ["O", "4a", 0.4773, -0.0057, 0.4502], ["O", "4a", 0.4823, 0.4425, 0.2567]], "relaxed_in": "r²SCAN+U (U = 1.7 eV on Mn)", "starting_structure": "a calculated one from the Materials Project"}, "ground_state": {"method": "r²SCAN+U", "program": "dft", "energy_above_hull_meV_per_atom": 34, "band_gap_eV": 0.76, "magnetic_order": "antiferromagnetic", "kind_of_order_is_decided_in_this_method": false}, "notes_on_the_results": {"notes": ["The remaining notes are on the crystal's structure and ground state.", "The magnetic order is undecided, since the lowest states are too close to rank with confidence."]}, "run_times": {"this_property": ["HSE06 single point with band energies (72 atoms, 6 k-points, bands at 3 k-points, spin-polarised): 2.5 min on 32 vCPUs (Intel Xeon)."]}}